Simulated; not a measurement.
{"formula": "Ag2MnGaSe4", "space_group": "I-4", "property": "lattice thermal conductivity", "of": {"temperature_K": 600}, "method": {"name": "the phonons' Boltzmann equation with three-phonon, four-phonon and isotope scattering but none by electrons or spins, and wave-like tunnelling between branches, on forces from r²SCAN+rVV10", "program": "The DFT code, phono3py 4.13 and FourPhonon 1.3, with our own scripts for the force constants", "known_error": "In our tests near 300 K, some in PBEsol, crystals that were too anharmonic for this method or had imaginary modes came out at 0.3 to 4 times the measured value."}, "notes": ["The crystal is taken as perfectly ordered, and any mixing of its elements on one kind of site, as in a solid solution, would usually lower the conductivity, and greatly if their masses differ widely.", "The forces are those of the ferromagnetic state that was calculated, at 0 K. Heat that the spins carry is left out, and so is their scattering of phonons. That scattering would lower the lattice's part, above all where the spins are disordered. In r²SCAN+rVV10 the crystal has no gap, or one of under 0.1 eV. Heat that electrons carry, which is most of a good metal's, is left out, and so is their scattering of phonons. In our test, InAs, InSb and black phosphorus, whose calculated gaps are under 0.1 eV, came within 13% of their measured conductivities. Cu, TiC and θ-TaN came within 15% of the lattice's part in published calculations that have that scattering, but W was 4 times as high. Al was about 2 to 3.5 times as high as published even without it. TiN, HfN, TaC and NbC, which were checked for their high values, were 4 to 9 times as high as published lattice parts.", "An element's sites are numbered in the order in which the structure lists them.", "The supercells' electrons are smeared by 0.2 eV, which weakens any anomaly that comes from the Fermi surface.", "Wavevectors q are in the reciprocal axes of the conventional cell.", "The remaining notes are on the crystal's structure and ground state.", "Without a U, r²SCAN+rVV10 can turn an insulating sulfide or selenide with moments into a metal, as r²SCAN did GaV₄S₈ in our tests, though most such metals had no gap in HSE06 either.", "r²SCAN+rVV10 can give a metal moments that are too large, or that the real one lacks, and can choose the wrong order."], "caution": "Some of these results are doubtful; see the notes after them.", "values": {"conductivity_W_per_m_K": null}, "structure": {"cell": {"a": 5.905, "c": 11.278}, "sites": [["Ag", "2a", 0, 0, 0], ["Ag", "2c", 0, 0.5, 0.25], ["Mn", "2b", 0, 0, 0.5], ["Ga", "2d", 0, 0.5, 0.75], ["Se", "8g", 0.2247, 0.2548, 0.6268]], "relaxed_in": "r²SCAN+rVV10", "starting_structure": "a calculated one from the Alexandria database"}, "ground_state": {"method": "r²SCAN+rVV10", "program": "dft", "energy_above_hull_meV_per_atom": 54, "magnetic_order": "ferromagnetic"}, "notes_on_the_results": {"notes": ["The conductivity isn't settled, since in displacements as large as thermal motion's at 600 K the cubic forces are 35.7% of the harmonic ones, and we trust force constants of the lattice at rest only up to 30%. The fitted force constants give no imaginary phonon.", "Its phonons' widths are on average 11.3% of their frequencies, where we trust this perturbation theory only up to 8%. Without four-phonon scattering, whose calculated rates are unsure once they are so high, the mean width would be 6.3%. The solution itself came to 0.54 W/(m K), as a mean over directions. That and the figures below may be far off, and count as no values. In our tests, crystals that were too anharmonic mostly came out at 0.4 to 0.9 times their measured conductivities, but CuI at 4 times. The force constants were fitted to the forces in 178 randomly displaced supercells, without the long-range forces of Born charges, which need a gap.", "By direction, the solution came to 0.54 W/(m K) in the plane of a and b, and 0.54 along c.", "The heat capacity is 1.67 MJ/(m³ K). In displacements as large as classical thermal motion's, the cubic forces are 36% of the harmonic ones. The strongest bonds set that figure, which says little of a loosely held atom. Over all the modes, most of which carry little heat, the phonons' widths are on average 11.3% of their frequencies, and would be 6.3% without four-phonon scattering. Four-phonon collisions make 41% of the scattering of those that carry the heat.", "Half of the heat is carried by phonons below 22 cm⁻¹, and nine tenths below 87, in a spectrum that reaches 245 and whose widest gap runs from 193 to 231. Half is carried by free paths of over 9.3 nm, in modes that hold 0.70% of the heat capacity. Half is carried by phonons that are faster than 1.4 km/s, and half by those that live longer than 5.3 ps. These medians follow whichever modes still carry the heat, so more scattering can raise them.", "By frequency, in steps of 10 cm⁻¹ from zero, the shares of the heat are 15, 28, 21, 6, 8, 4, 3, 3, 4 and 4%, with 5% above 100. By branch, counted from the lowest at each wavevector, the first 6 carry 27, 25, 15, 2, 8 and 3%, and the other 18 together 19%.", "These are the 8 modes with the largest shares of the heat on this mesh of 1,210 wavevectors, each with its number of equivalent wavevectors, its frequency, speed and lifetime, and their joint share: branch 3 at q = (1/11, 0, 0), ×4, 18 cm⁻¹, 3.5 km/s, 13 ps, 5.0%; branch 3 at q = (0, 0, 1/5), ×2, 20 cm⁻¹, 3.3 km/s, 24 ps, 5.0%; branch 2 at q = (1/11, 0, 0), ×4, 9 cm⁻¹, 1.7 km/s, 50 ps, 4.8%; branch 1 at q = (1/11, 0, 1/5), ×8, 9 cm⁻¹, 1.1 km/s, 44 ps, 3.3%; branch 1 at q = (1/11, 0, 0), ×4, 8 cm⁻¹, 1.6 km/s, 36 ps, 3.0%; branch 2 at q = (1/11, 0, 1/5), ×8, 13 cm⁻¹, 1.6 km/s, 18 ps, 2.8%; branch 2 at q = (1/11, 1/11, 1/5), ×8, 12 cm⁻¹, 1.4 km/s, 21 ps, 2.1%; branch 1 at q = (1/11, 1/11, 1/5), ×8, 12 cm⁻¹, 1.2 km/s, 25 ps, 2.0%. The modes nearest Γ also stand for the longer waves that the mesh misses, so their shares, and those of the lowest frequencies, depend on the mesh. The four-phonon rates are sampled at random, so the lifetime and share of a mode that is scattered mostly that way can be far off.", "It would be 60% higher without four-phonon scattering, the same with one isotope of each element, and the same by relaxation times, which treat every collision as resisting the flow. Tunnelling between modes gives 31% of it, or 0.17 W/(m K), which is left out of the shares of the heat above. Our own correction for the longest sound waves, which phono3py's mesh samples poorly, gives 10% of the conductivity. In grains of 100 nm, whose walls scatter every phonon, it is 0.48 W/(m K), or 89% as much. That includes 0.17 W/(m K) of tunnelling, which was calculated again with the walls' scattering added to the modes' widths. Of the heat in those grains, tunnelling aside, half is carried below 26 cm⁻¹ and nine tenths below 91, and the lowest three branches carry 61%. With tunnelling, the conductivity within such a grain is 0.48 W/(m K) along a, 0.48 along b and 0.46 along c. Tunnelling isn't calculated again for the mean values without four-phonon scattering and with one isotope of each element, but is held at 0.17 W/(m K).", "By the fitted force constants, the lowest optical mode at Γ is 31 cm⁻¹, moving the atoms mostly perpendicular to c, with 62% of its kinetic energy on Ag (33% on Ag2 and 29% on Ag1) and 33% on Se; and the lowest mode of the waves that double the cell, at q = (1/2, 0, 1/2), is 27 cm⁻¹, with 42% of its kinetic energy on Ag (23% on Ag1 and 19% on Ag2) and 41% on Se. Under 40 cm⁻¹ the fit can be off by tens of cm⁻¹, and can hide a weak instability. A mode can be low because its atoms are heavy, so these shares needn't show which atom is held most loosely.", "At 600 K its phonons are strongly damped. Heat then also shifts their frequencies, which is left out, and can change the value by a third or more.", "A separate calculation of its harmonic spectrum, by frozen waves, found no imaginary mode at its own wavevectors.", "The remaining notes are on the crystal's structure and ground state.", "The Mn ions lie on a symmetry axis and, by a rough count from the net moment, may have their d level partly filled. Uniform strains that split it led to no clearly lower state, but no run started from a Jahn–Teller distortion that alternates from ion to ion. So r²SCAN+rVV10 could have missed a gap that needs such a distortion, or an order of the orbitals or charges."]}, "run_times": {"this_property": ["Drawing of randomly displaced supercells: 2 s on 4 vCPUs (AMD EPYC).", "r²SCAN+rVV10 single point, 182 runs (spin-polarised): from 27 s (24 atoms, 40 k-points) to 2.6 min (40 atoms, 30 k-points) on 16 vCPUs, summing to 2.8 h.", "phono3py and FourPhonon, phonon Boltzmann transport with three-phonon scattering and randomly sampled four-phonon processes, after a fit of force constants to given forces (8 atoms, 1,210 three-phonon q-points): 2.7 min on 16 vCPUs (Intel Xeon).", "Together these used 45 vCPU-hours."]}}